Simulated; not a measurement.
{"formula": "YbCl2", "space_group": "Pbca", "property": "Bader charges", "method": {"name": "r²SCAN, with Bader's analysis of the density", "program": "our DFT code", "known_error": "In our tests on over 100 crystals, our DFT code's and VASP's mean charges of an element differed by 0.01 e in the median, and by about 0.3 e at most, in perchlorates, where our DFT code's match a calculation with all the electrons."}, "notes": ["A Bader charge is not an oxidation state: in a salt it's usually smaller, and in an alloy it also counts how the atoms share the space.", "Our own script averages the atoms' charges, and gives any maximum of the density on a bond between two like atoms of a non-metal or metalloid to those atoms.", "The values leave out spin–orbit coupling.", "The remaining notes are on the crystal's structure and ground state.", "r²SCAN binds trivalent Yb too weakly, by about 0.6 eV for each Yb atom beyond its usual error, and divalent YbCl₂ by 0.4, in our tests against measurement.", "r²SCAN puts ytterbium's filled 4f states too high, so the real gap may be much wider than r²SCAN's.", "With spin–orbit coupling a gap in r²SCAN is usually too narrow, so it needn't be nearer the real one than the gap without."], "caution": "The crystal's structure or ground state is in some doubt; see the notes after the results.", "structure": {"cell": {"a": 6.647, "b": 13.002, "c": 6.896}, "sites": [["Yb", "8c", 0.23, 0.1115, 0.0465], ["Cl", "8c", 0.0028, 0.0303, 0.7357], ["Cl", "8c", 0.1479, 0.706, 0.3858]], "relaxed_in": "r²SCAN", "starting_structure": "a calculated one from the Materials Project"}, "values": {"mean_charges_e": {"Yb": 1.62, "Cl": -0.81}, "mean_basin_volumes_Å3": {"Yb": 16.5, "Cl": 29.0}}, "ground_state": {"method": "r²SCAN", "program": "our DFT code", "energy_above_hull_meV_per_atom": 0, "magnetic_order": "none"}, "notes_on_the_results": {"notes": ["The remaining notes are on the crystal's structure and ground state.", "The ground state's band edges weren't searched for again with spin–orbit coupling, so its gap with that may be too wide."]}, "run_times": {"this_property": ["Our DFT code, r²SCAN single point with Bader charges (24 atoms, 64 k-points): 11 s on 16 vCPUs (AMD EPYC)."]}}